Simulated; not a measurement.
{"formula": "CeAuPb", "space_group": "P6_3/mmc", "property": "orbital make-up of the electronic states", "method": {"name": "r²SCAN, with Löwdin's projections of the states", "program": "our DFT code", "known_error": "In our tests on 61 crystals, our DFT code and VASP agreed within 0.05 eV on a centre and 1 point on a share nine times in ten, but another choice of orbitals often changes a share by 10 to 60% of itself, and typically moves a centre by 0.1 eV, or by 0.3 for an early metal's d and 0.7 for a metal's p."}, "notes": ["Our DFT code projects the states on free atoms' orbitals, made orthogonal by Löwdin's method, and our own script averages over energy, so counts and shares are approximate.", "A shell's centre is the mean energy of the middle 80% of its filled states, over all its element's atoms, and its marks are the means around their 10% and 90% points. Its count includes its share of the bonds, so a formally empty shell has one too.", "Energies are from the Fermi level, and states are counted down to −12 eV, or −17 for Ce 5d, Pb 6s and Pb 6p. A shell may have gaps between its marks, so its centre is a mean and needn't be a level. Weight in a distant band can pull a mark far out, and the centre too.", "Densities of states are of both spins, and are converged to about 5%, except beside narrow peaks and in dips. Those at the Fermi level are averaged over about 0.1 eV, so beside a steep edge they take in its tail.", "The rest of the states lies in shells that aren't named, such as most elements' outer s, or in no orbital, as between the atoms. Most metals' empty p shells aren't projected on, so their neighbours' counts and shares take in part of that weight.", "The d shell of Ce is wide enough to take in part of the neighbours' states, so its weight in the filled states and at the Fermi level can be too high.", "These states are calculated without spin–orbit coupling, which would split Au 5d, Ce 4f and Pb 6p.", "The remaining notes are on the crystal's structure and ground state.", "A real form can lie above another if it is made at high pressure or temperature. DFT can also misrank two forms, as r²SCAN puts rutile above anatase, and hcp Co above bcc.", "r²SCAN leaves the 4f electron of trivalent Ce at the Fermi level, which can make an insulator a metal. A partly filled 4f shell has several states in r²SCAN, and a calculation can end in one that is up to 0.1 eV per atom above the lowest.", "r²SCAN can give a metal moments that are too large, or that the real one lacks, and can choose the wrong order."], "caution": "The crystal's structure or ground state is in some doubt; see the notes after the results.", "structure": {"cell": {"a": 4.843, "c": 7.887}, "sites": [["Ce", "2a", 0, 0, 0], ["Au", "2c", "1/3", "2/3", 0.25], ["Pb", "2d", "1/3", "2/3", 0.75]], "relaxed_in": "r²SCAN", "starting_structure": "a calculated one from the Materials Project"}, "values": {"filled_shells": {"Ce 5d": {"electrons_per_atom": 2.0, "centre_eV": -2.38, "lower_mark_eV": -7.2, "upper_mark_eV": -0.3}, "Ce 4f": {"electrons_per_atom": 1.2, "centre_eV": -0.68, "lower_mark_eV": -1.4, "upper_mark_eV": -0.4}, "Au 5d": {"electrons_per_atom": 9.6, "centre_eV": -4.84, "lower_mark_eV": -5.5, "upper_mark_eV": -4.0}, "Pb 6s": {"electrons_per_atom": 1.5, "centre_eV": -9.06, "lower_mark_eV": -9.8, "upper_mark_eV": -4.3}, "Pb 6p": {"electrons_per_atom": 3.0, "centre_eV": -2.34, "lower_mark_eV": -5.5, "upper_mark_eV": -0.5}}, "states_at_the_fermi_level_per_eV_per_atom": 0.33, "mean_states_per_eV_per_atom_in_ranges_from_the_fermi_level": {"−1.5 to 0 eV": 0.8, "−0.3 to 0 eV": 0.47, "0 to 0.3 eV": 0.41, "0 to 1.5 eV": 2.75}, "shares_at_the_fermi_level_percent": {"Ce 5d": 52, "Ce 4f": 20, "Pb 6p": 15, "Au 5d": 6, "Pb 6s": 2, "the rest": 6}, "states_at_the_fermi_level_per_eV_per_atom_of_its_element": {"Ce 5d": 0.51, "Ce 4f": 0.2, "Au 5d": 0.056, "Pb 6s": 0.015, "Pb 6p": 0.15}}, "ground_state": {"method": "r²SCAN", "program": "our DFT code", "energy_above_hull_meV_per_atom": 109, "magnetic_order": "antiferromagnetic", "kind_of_order_is_decided_in_this_method": false}, "notes_on_the_results": {"notes": ["Within 1.5 eV of the Fermi level the density of states, per eV and atom and averaged over about 0.1 eV, is highest (7.29) at +1.35 eV. Within 1.5 eV of the Fermi level it is lowest (0.29) at +0.10 eV.", "The remaining notes are on the crystal's structure and ground state.", "The crystal lies 109 meV per atom above another structure of this formula, one built by analogy with a form of GdAuPb, in space group F-43m.", "The magnetic order is undecided, since the states that were compared may fill their orbitals differently."]}, "run_times": {"this_property": ["Our DFT code, r²SCAN single point with density of states (12 atoms, 350 k-points, 2,304-point k-mesh for the density of states, spin-polarised): 5.5 min on 16 vCPUs (Intel Xeon)."]}}